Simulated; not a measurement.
{"property": "binding energies and charge levels of a defect pair", "host": "wurtzite GaN", "formula": "GaN", "space_group": "P6_3mc", "defect": "C on a site of Ga next to F on a site of N", "symbol": "C_Ga–F_N", "method": "The defects' values and the gaps are calculated by DFT, and not measured. The main ones are the hybrid HSE06's, with r²SCAN's beside them where those were obtained. The program is the DFT code, a plane-wave PAW code, at 420 eV, with one mean-value k-point in each supercell. In every functional the cell is held at r²SCAN's lattice, and the host's sites and the distances between them are r²SCAN's. At each charge r²SCAN relaxed many starts in the small cell (sites, bonds made or broken, spins and random moves), and the best of those in the main cell. HSE06 then relaxed the best few at the charges that might be stable, with further starts where a carrier might settle on one atom. Charged cells have Kumagai and Oba's correction (Phys. Rev. B 89, 195205), by our own code, with the static permittivity. Band edges are the perfect crystal's in the same functional, a hybrid's from a coarse mesh plus r²SCAN's change to a fine one, and they aren't shifted to the measured gap. As a check of the size, r²SCAN's lowest structures were relaxed again in the large cell. There is no spin–orbit coupling, dispersion term or vibrational energy. Each run's spin is collinear and fixed. Open shells with no net spin were tried only on dangling bonds in a covalent crystal, or where some moments had turned over by themselves. Holes on separate anions were mostly tried only with parallel spins, so their net spin is undecided.", "known_error": "Against 60 measured levels of pairs, most of them in Si and none a deep one in an oxide, this method's HSE06 missed by 0.09 eV on average and by at most 0.42, so close levels or spins may be in the wrong order, and 14 of the 60 came out metastable or at or beyond a band's edge. Against 18 measured binding energies HSE06 missed by 0.21 eV on average and by at most 0.74, nearly always binding too strongly. Other functionals' values weren't checked against measurements. Levels in wide-gap oxides and nitrides are probably less sure, since they move with the share of exact exchange. The large cell moved about 95% of r²SCAN's levels and bindings by 0.09 eV or less, though it tends to move a layered host's further. Searching 61 defects again, with three times the random moves, found a lower state in HSE06 for 5 of them, by 0.2 to 0.5 eV, and at 7 of 183 stable charges.", "definitions": "The two parts are nearest neighbours of their kinds of site, and an interstitial lies beside its partner or on an atom beside it. A binding energy is the separate parts' energy less the pair's, so it's positive where they attract. At a fixed charge the parts share it in the cheapest way that their counted states allow, which may leave a hole (h⁺) or an electron (e⁻) to the crystal. At a given Fermi level each has its own stable charge, and electrons come and go at that level. A neutral defect is the lowest of its neutral state and its charged ones with their carriers given to the crystal, at the band's edge or self-trapped. Each charge has the lowest sites, shape and spin that were found for it, so a level may join states on unlike sites. Levels are thermodynamic. Stable charges, structures and unlabelled values are HSE06's. A level at or just beyond an edge is of a localised state, and may lie inside the real gap, above all where HSE06's is too narrow. Another functional's values are for the same charges, from its own valence band, and may lie outside its own gap. They're left out where no such state was obtained in it, or its lowest isn't counted. A state isn't counted if a carrier has over 30% of its weight spread on the far half of the atoms, so shallow, hydrogen-like levels are missing, and such a donor or acceptor shows as charged across the gap. Nor is one in which the host breaks down at an extreme charge, by joining its anions with more holes than the parts bring or by further atoms leaving their sites, though most that have a milder charge's shape do count, as do most pairs with v_O at +2. Such states weren't searched in full. A state's energy is its cell's less the perfect cell's, with its electrons exchanged at the valence band's top and no reservoir for its atoms. Its nearest atoms are in Å from its middle. An atom's moment is the spin in its share of the cell, which can be a neighbour's dangling bond's. A small v is a vacancy.", "notes_with_values_in_HSE06_unless_they_name_another_method": ["Some of these results are doubtful; see the notes after them."], "band_gap_eV": {"HSE06": 3.2, "r2SCAN": 2.35}, "binding_energies": {"at_fixed_charge": [{"reaction": "C_Ga(+1) + F_N(+2) → C_Ga–F_N(+3)", "binding_eV": {"HSE06": 1.07, "r2SCAN": 1.08, "r2SCAN_in_the_large_cell": 1.07}}, {"reaction": "C_Ga(+1) + F_N(+1) → C_Ga–F_N(+2)", "binding_eV": {"HSE06": 1.81, "r2SCAN": 1.84, "r2SCAN_in_the_large_cell": 1.82}}, {"reaction": "C_Ga(+1) + F_N(0) + e⁻ → C_Ga–F_N(0)", "binding_eV": {"HSE06": 1.63}}], "by_fermi_level_in_HSE06": [{"fermi_level": "the valence band's top", "reaction": "C_Ga(+2) + F_N(+2) + e⁻ → C_Ga–F_N(+3)", "binding_eV": {"HSE06": 0.91}}, {"fermi_level": "mid-gap", "reaction": "C_Ga(+1) + F_N(+2) → C_Ga–F_N(+3)", "binding_eV": {"HSE06": 1.07}}, {"fermi_level": "the conduction band's bottom", "reaction": "C_Ga(+1) + F_N(0) + e⁻ → C_Ga–F_N(0)", "binding_eV": {"HSE06": 1.63}}], "between_neutral_defects_in_HSE06": {"binding_eV": {"HSE06": 1.63}, "with_their_carriers_in_the_crystal": ["C_Ga(+1)"]}, "further_apart_in_r2SCAN": {"charge": 3, "about": "Some pairings beyond nearest neighbours, on the nearest pair's kinds of site, each relaxed once at its spin, with no search. A negative energy means that it's bound more strongly.", "pairings": [{"sites_apart_Å": 3.23, "energy_above_the_nearest_pair_eV": {"r2SCAN": 1.98}}, {"sites_apart_Å": 3.73, "energy_above_the_nearest_pair_eV": {"r2SCAN": 1.77}}, {"sites_apart_Å": 3.74, "energy_above_the_nearest_pair_eV": {"r2SCAN": 1.75}}, {"sites_apart_Å": 4.54, "energy_above_the_nearest_pair_eV": {"r2SCAN": 1.61}}, {"sites_apart_Å": 4.54, "energy_above_the_nearest_pair_eV": {"r2SCAN": 1.62}}]}}, "stable_charges_in_HSE06": [3, 2, 0], "charge_transition_levels": [{"transition": "(+3/+2)", "above_valence_band_eV": {"HSE06": 2.14, "r2SCAN": 1.52, "r2SCAN_in_the_large_cell": 1.53}, "below_conduction_band_in_HSE06_eV": 1.05}, {"transition": "(+2/0)", "above_valence_band_eV": {"HSE06": 2.93, "r2SCAN": 2.29, "r2SCAN_in_the_large_cell": 2.29}, "below_conduction_band_in_HSE06_eV": 0.27}], "levels_of_metastable_charges_between": [{"transition": "(+2/+1)", "above_valence_band_eV": {"HSE06": 2.97, "r2SCAN": 2.36, "r2SCAN_in_the_large_cell": 2.35}, "below_conduction_band_in_HSE06_eV": 0.23}, {"transition": "(+1/0)", "above_valence_band_eV": {"HSE06": 2.89, "r2SCAN": 2.23, "r2SCAN_in_the_large_cell": 2.23}, "below_conduction_band_in_HSE06_eV": 0.31}], "levels_at_or_just_beyond_an_edge_in_HSE06": [{"transition": "(0/-1)", "above_valence_band_eV": {"HSE06": 3.23, "r2SCAN": 2.69, "r2SCAN_in_the_large_cell": 2.68}, "below_conduction_band_in_HSE06_eV": -0.03}], "parts_alone": {"C_Ga": {"stable_charges_in_HSE06": [2, 1], "charge_transition_levels": [{"transition": "(+2/+1)", "above_valence_band_eV": {"HSE06": 0.16, "r2SCAN": -0.27, "r2SCAN_in_the_large_cell": -0.27}, "below_conduction_band_in_HSE06_eV": 3.04}]}, "F_N": {"stable_charges_in_HSE06": [2, 0], "charge_transition_levels": [{"transition": "(+2/0)", "above_valence_band_eV": {"HSE06": 2.68, "r2SCAN": 2.09, "r2SCAN_in_the_large_cell": 2.09}, "below_conduction_band_in_HSE06_eV": 0.51}], "levels_of_metastable_charges_between": [{"transition": "(+2/+1)", "above_valence_band_eV": {"HSE06": 2.89, "r2SCAN": 2.27, "r2SCAN_in_the_large_cell": 2.28}, "below_conduction_band_in_HSE06_eV": 0.31}, {"transition": "(+1/0)", "above_valence_band_eV": {"HSE06": 2.48, "r2SCAN": 1.91, "r2SCAN_in_the_large_cell": 1.91}, "below_conduction_band_in_HSE06_eV": 0.72}]}}, "states": [{"method": "HSE06", "charge": 3, "stable_for_fermi_levels_eV": [0.0, 2.14], "net_spin_μB": 0, "structure": "One C lies 0.59 Å from a 4-fold site of Ga, with 3 N at 1.40 to 1.41 Å. One F lies on a 4-fold site of N, with 3 Ga at 2.07 to 2.14 Å. Those two atoms are 2.81 Å apart.", "energy_eV": {"HSE06": 3108.121}, "of_which_Kumagai_Oba_correction_eV": 1.153, "nearest_atoms": ["C 1.15 0.67 0.45", "F -1.15 -0.67 -0.45", "N 0.84 0.49 1.81", "N 0.78 1.86 -0.19", "N 2.00 -0.25 -0.20", "Ga -2.71 0.46 0.31", "Ga -0.95 -2.59 0.31", "Ga -0.96 -0.56 -2.58"], "next_state_found": {"method": "HSE06", "higher_by_eV": {"HSE06": 0.15}, "net_spin_μB": 0, "structure": "One C lies 0.53 Å from a 4-fold site of Ga, with 3 N at 1.40 to 1.41 Å. One F lies on a 4-fold site of N, with 3 Ga at 2.09 Å. Those two atoms are 2.75 Å apart."}}, {"method": "HSE06", "charge": 2, "stable_for_fermi_levels_eV": [2.14, 2.93], "net_spin_μB": 1, "structure": "One C lies 0.44 Å from a 4-fold site of Ga, with 3 N at 1.48 Å. One F lies 0.37 Å from a 4-fold site of N, with 3 Ga at 2.06 to 2.11 Å. Those two atoms are 2.76 Å apart. Its largest moments, in μB, are 0.62 on C.", "energy_eV": {"HSE06": 3110.265}, "of_which_Kumagai_Oba_correction_eV": 0.461, "nearest_atoms": ["C 0.00 -1.30 0.45", "F 0.00 1.30 -0.45", "N -1.27 -1.75 -0.16", "N 0.00 -1.03 1.91", "N 1.27 -1.75 -0.17", "Ga -1.76 2.01 0.35", "Ga 1.76 2.02 0.34", "Ga 0.00 1.00 -2.54"], "next_state_found": {"method": "HSE06", "higher_by_eV": {"HSE06": 0.1}, "net_spin_μB": 1, "structure": "One C lies 0.40 Å from a 4-fold site of Ga, with 3 N at 1.48 Å. One F lies 0.36 Å from a 4-fold site of N, with 3 Ga at 2.07 Å. Those two atoms are 2.70 Å apart. Its largest moments, in μB, are 0.63 on C."}}, {"method": "HSE06", "charge": 1, "stable_for_fermi_levels_eV": null, "net_spin_μB": 0, "structure": "One C lies 0.97 Å from a 4-fold site of Ga, with 2 N at 1.39 to 1.40 Å. One F lies 0.54 Å from a 4-fold site of N, with 3 Ga at 1.97 to 2.14 Å. Those two atoms are 2.65 Å apart.", "energy_eV": {"HSE06": 3113.234}, "of_which_Kumagai_Oba_correction_eV": 0.066}, {"method": "HSE06", "charge": 0, "stable_for_fermi_levels_eV": [2.93, 3.2], "net_spin_μB": 1, "structure": "One C lies 0.94 Å from a 4-fold site of Ga, with 2 N at 1.49 to 1.50 Å and 1 Ga at 2.25 Å. One F lies 0.64 Å from a 4-fold site of N, with 3 Ga at 1.95 to 2.17 Å. Those two atoms are 2.63 Å apart. Its largest moments, in μB, are 0.70 on C.", "energy_eV": {"HSE06": 3116.119}, "of_which_Kumagai_Oba_correction_eV": 0, "nearest_atoms": ["C -0.59 0.95 0.68", "F 0.59 -0.95 -0.68", "N -1.14 0.61 2.02", "N -1.17 2.10 -0.10", "Ga 0.30 -2.59 0.34", "Ga 0.31 -0.55 -2.58", "Ga 1.61 0.61 0.42", "Ga 0.37 3.25 0.36", "Ga -1.24 2.35 2.92"], "next_state_found": {"method": "HSE06", "higher_by_eV": {"HSE06": 0.39}, "net_spin_μB": 1, "structure": "One F lies 0.36 Å from a 4-fold site of N, with 3 Ga at 2.02 to 2.13 Å. One C lies on a 4-fold site of N, with 1 N at 1.22 Å and 2 Ga at 1.99 Å. A 4-fold site of Ga is empty, 2.31 Å from the F and 1.99 Å from the C. Those two atoms are 3.60 Å apart. Of the host's other atoms, these have drawn apart: N–Ga from 1.95 to 2.66 Å and N–Ga from 1.95 to 2.93 Å. Its largest moments, in μB, are 0.50 on N and 0.15 on C."}}, {"method": "HSE06", "charge": -1, "stable_for_fermi_levels_eV": null, "net_spin_μB": 0, "structure": "One F lies 0.79 Å from a 4-fold site of N, with 3 Ga at 1.92 to 2.31 Å and 1 N at 2.39 Å. One C lies between the sites, with 2 N at 1.26 to 1.44 Å and 1 Ga at 2.12 Å. One N lies between the sites, with 1 C at 1.26 Å, 2 Ga at 2.01 to 2.09 Å, 1 F at 2.39 Å and 2 N at 2.41 to 2.57 Å. A 4-fold site of Ga is empty, 2.67 Å from the F, 1.06 Å from the C and 1.29 Å from the N. A 4-fold site of N is empty, 3.90 Å from the F, 1.75 Å from the C and 1.81 Å from the N. The two empty sites are 1.95 Å apart.", "energy_eV": {"HSE06": 3119.348}, "of_which_Kumagai_Oba_correction_eV": 0.252}, {"method": "HSE06", "charge": -2, "stable_for_fermi_levels_eV": null, "net_spin_μB": 1, "structure": "One C lies between the sites, with 1 N at 1.49 Å and 3 Ga at 2.09 to 2.30 Å. One F lies 0.99 Å from a 4-fold site of N, with 3 Ga at 1.85 to 2.14 Å. A 4-fold site of Ga is empty, 1.24 Å from the C and 2.88 Å from the F. Those two atoms are 2.44 Å apart. Its largest moments, in μB, are 0.71 on C.", "energy_eV": {"HSE06": 3123.404}, "of_which_Kumagai_Oba_correction_eV": 0.857}], "search": {"charges_tried": [-3, -2, -1, 0, 1, 2, 3, 4, 5], "r2SCAN_relaxations_in_the_small_cell": 539, "r2SCAN_relaxations_in_the_main_cell": 59, "HSE06_relaxations": 18}, "host_crystal": {"lattice": "relaxed in r²SCAN", "primitive_cell_Å": ["3.1830 0.0000 0.0000", "-1.5915 2.7566 0.0000", "0.0000 0.0000 5.1833"], "atoms_Å": ["Ga 0.0000 1.8377 0.0001", "Ga 1.5915 0.9189 2.5917", "N 0.0000 1.8377 1.9530", "N 1.5915 0.9189 4.5447"], "static_permittivity_in_r2SCAN_xx_yy_zz": [9.6, 9.6, 10.6], "supercells": {"small": {"atoms": 72, "nearest_image_Å": 9.9}, "main": {"atoms": 156, "nearest_image_Å": 12.6, "matrix": [[3, -1, 1], [-2, -3, 2], [1, -2, -2]], "k_point": [0.23, 0.27, 0.25]}, "large": {"atoms": 312, "nearest_image_Å": 16.4}}}, "notes_on_the_results": {"notes_with_values_in_HSE06_unless_they_name_another_method": ["C_Ga–F_N(-1) has more of the host's atoms off their sites than at +3, so its further carriers may be held by the rearranged host as much as by the defect."]}, "run_times": ["search of many r²SCAN relaxations, four at a time, in the small cell, 13 runs (72 atoms): 642 to 1,594 s each on 16 vCPUs (AMD EPYC).", "r²SCAN relaxation, in the main cell, 65 runs: 49 to 331 s each on 8 vCPUs (AMD EPYC, Intel Xeon).", "HSE06 band edges, in the primitive cell (4 atoms): 11 s on 32 vCPUs (AMD EPYC).", "r²SCAN band edges, in the primitive cell, 2 runs (4 atoms): 6 to 9 s each on 32 vCPUs (AMD EPYC).", "HSE06 relaxation, in the main cell, 19 runs: 6 to 21 s each on one H100.", "r²SCAN relaxation, in the large cell: 58 s on 32 vCPUs (AMD EPYC).", "r²SCAN relaxation, in the large cell, 5 runs: 6 to 10 s each on one H100."]}